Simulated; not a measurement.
{"formula": "CuCdPu2O8", "space_group": "Cmmm", "property": "magnetic ground state among collinear orders", "method": {"name": "r²SCAN", "program": "dft", "known_error": "On compounds of Ce, Yb and the actinides in our tests, it told rightly whether a magnet has a net moment or is an antiferromagnet in 29 of 41, and gave moments to 30 of 43 that have no magnetic order."}, "notes": ["The moments are spins alone, and a site's is that within a sphere whose radius is about 0.4 of its atom's shortest bond.", "A label such as O1 counts that element's sites, in the structure's order.", "The values with spin–orbit coupling rest on a further run, with no atom moved and the spins started along c. All the others leave it out. A small change in an actinide's spin doesn't show that the coupling matters little.", "A partly filled 5f shell has several states in r²SCAN, and a calculation can end in one that is up to 0.1 eV per atom above the lowest, with another gap and another ranking of the magnetic orders.", "The moments on plutonium are the spins alone, without the orbital moment, which opposes the spin and is usually as large or larger. The real moments on plutonium, and their order, may be quite different, or they may vanish.", "r²SCAN puts the filled 5f levels of plutonium too high and the empty ones too low, so the real gap may be much wider than r²SCAN's, as it was by 1.5 to 2 eV in our tests of three dioxides."], "caution": "Some of these results are doubtful; see the notes after them.", "structure": {"cell": {"a": 6.65, "b": 6.637, "c": 7.027}, "sites": [["Cu", "2a", 0, 0, 0], ["Cd", "2d", 0, 0, 0.5], ["Pu", "4l", 0, 0.5, 0.2447], ["O", "4i", 0, 0.2939, 0], ["O", "4j", 0, 0.3153, 0.5], ["O", "8o", 0.2169, 0, 0.2365]], "relaxed_in": "r²SCAN", "starting_structure": "a calculated one from the Alexandria database"}, "values": {"magnetic_order": "ferrimagnetic", "kind_of_order_is_decided_in_this_method": false, "net_moment_μB_per_formula_unit": 3.0, "magnetisation_T": 0.23, "site_moments_μB": {"Cu": -0.68, "Pu": 1.9, "O1": -0.17, "O2": -0.08, "O3": -0.15}, "with_spin_orbit": {"sizes_of_spin_moments_μB": {"Cu": 0.68, "Pu": 1.74, "O": 0.12}, "net_spin_moment_μB_per_formula_unit": 2.77}, "without_it_on_the_same_k_points": {"sizes_of_spin_moments_μB": {"Cu": 0.68, "Pu": 1.9, "O": 0.14}, "net_spin_moment_μB_per_formula_unit": 3.0}, "list_of_orders": [{"order": "spins opposed in none of the Pu–Pu pairs at 3.43 Å, none at 3.57 Å, half of the Cu–Pu pairs at 3.74 Å and half of the Cu–Cu pairs at 4.71 Å", "energy_meV_per_magnetic_atom": -22}, {"order": "spins opposed in none of the Pu–Pu pairs at 3.43 Å, none at 3.57 Å, half of the Cu–Pu pairs at 3.74 Å and all of the Cu–Cu pairs at 4.71 Å", "energy_meV_per_magnetic_atom": -4.4}, {"order": "spins opposed in none of the Pu–Pu pairs at 3.43 Å, all at 3.57 Å, half of the Cu–Pu pairs at 3.74 Å and half of the Cu–Cu pairs at 4.71 Å", "energy_meV_per_magnetic_atom": -0.8}, {"order": "the ground state's order (spins opposed in none of the Pu–Pu pairs at 3.43 Å, none at 3.57 Å, all of the Cu–Pu pairs at 3.74 Å and none of the Cu–Cu pairs at 4.71 Å)", "energy_meV_per_magnetic_atom": 0}, {"order": "spins opposed in all of the Pu–Pu pairs at 3.43 Å, none at 3.57 Å, half of the Cu–Pu pairs at 3.74 Å and half of the Cu–Cu pairs at 4.71 Å", "energy_meV_per_magnetic_atom": 0.7}]}, "ground_state": {"method": "r²SCAN", "program": "dft", "energy_above_hull_meV_per_atom": 78}, "notes_on_the_results": {"notes": ["By their coarse meshes of k-points, the list's energies can be several meV off.", "The magnetic order is undecided, since the lowest states are too close to rank with confidence. One of them has opposed spins and no net moment, and the values are for another. Spins are parallel out to 3.59 Å, and opposed in all of the Cu–Pu pairs at 3.74 Å and in none of the Cu–Cu pairs at 4.70 Å.", "This is the lowest state found from 14 collinear starts. The list's distances and energies, per Cu or Pu atom, are from rougher runs with fewer k-points, on the structure to which parallel spins first relaxed. With the two compared states relaxed and with the full k-points, the lowest of them no longer lies lower. Some spins of a parallel start turned over by themselves, so there is no relaxed parallel state to compare with. The gap depends on the order: in r²SCAN and on the same k-points, another state, with opposed spins and no net moment, has a gap that is 0.32 eV wider. The list leaves out further states, from +14.0 up.", "The state that parallel spins led to gains 31 meV per Cu or Pu atom by a distortion that changes the crystal's symmetry, to which an opposed order led. Much of that gain may come from another filling of the f orbitals, and not from the atoms' moves.", "A distortion to a lower symmetry strains the crystal by up to 0.6% and shifts atoms by up to 0.08 Å, which is averaged out in the structure that is given."]}}